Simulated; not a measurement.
{"formula": "ZnGa2Se4", "space_group": "P-42m", "property": "point defect", "of": {"defect": "F on Se's site"}, "method": {"name": "HSE06 supercell at one k-point, with the atoms held where r²SCAN left them after a search in PBEsol, and corrected for its size", "program": "VASP 6.6.1, with our DFT code for the band gap and the permittivities, and pydefect 0.10.1 for the correction"}, "notes": ["Charges from +1 to −1 were calculated, in a supercell of 56 atoms whose images lie 11.3 Å apart. There, at one mean-value k-point, away from Γ, VASP relaxed eleven defect structures with PBEsol, and then, with r²SCAN, the best at each charge that the defect held. A relaxation stops, often at its first step in the second functional, once it is predicted to gain under 4 meV more in the first or 8 meV in the second, and that gain is counted. One that runs out of steps may have up to 50 meV left. The size correction (after Kumagai and Oba) uses a static permittivity of 9.9 to 10.2 by axis.", "Only the nearest neighbours are listed, so longer bonds may be left out.", "The remaining notes are on the crystal's structure and ground state.", "The gap in r²SCAN is typically 20 to 30% too narrow, by our tests."], "caution": "The crystal's structure or ground state is in some doubt; see the notes after the results.", "values": {"host_band_gap_eV": 2.17, "stable_charges": [1, -1], "further_charges_may_be_stable": true, "transition_levels": [{"charges": "+1/-1", "above_valence_band_eV": 1.81, "below_conduction_band_eV": 0.37}]}, "structure": {"cell": {"a": 5.463, "c": 5.635}, "sites": [["Zn", "1a", 0, 0, 0], ["Ga", "2f", 0.5, 0, 0.5], ["Se", "4n", 0.2659, 0.2659, 0.2394]], "relaxed_in": "r²SCAN", "starting_structure": "a calculated one from the Alexandria database"}, "ground_state": {"method": "r²SCAN", "program": "our DFT code", "energy_above_hull_meV_per_atom": 9, "magnetic_order": "none"}, "notes_on_the_results": {"notes": ["VASP then ran HSE06 on four of the defect's structures and on the perfect cell, with the atoms held. Those are the states that were stable in r²SCAN or might become so, and the hybrid hasn't tested any other charge. The valence-band top is the perfect cell's highest level, moved by r²SCAN's step from its k-point to the true top, and the gap of 2.2 eV is HSE06's by our DFT code.", "As the Fermi level rises through the gap, the defect's charge goes from +1 to −1. (+1/−1) lies 1.81 eV above the valence-band top and 0.37 eV below the conduction-band bottom. It takes more than one electron at once, but there the charge 0 lies 0.03 eV higher, so near that a negative U isn't shown.", "Counting from the valence-band top, the study from r²SCAN's energies, in the same gap, has (+1/0) at 1.58 eV; (0/−1) at 1.72 eV. That study's energy at a charge of 0 isn't plain r²SCAN's, whose self-interaction tends to spread a carrier. The trapped electron's energy is taken from its orbital, as calculated in the same structure without that carrier. Not all of that study's levels are settled.", "At a charge of +1, it has 2 Ga at 2.01 Å, where Se had 2 Ga at 2.43 Å and 1 Zn at 2.46 Å (of which 1 Zn is now 3.57 Å away), and lies 1.0 Å off the site. At a charge of −1, it has 1 Zn at 1.98 Å and 1 Ga at 1.98 Å, where Se had 2 Ga at 2.43 Å and 1 Zn at 2.46 Å (of which 1 Ga is now 3.08 Å away), and lies 1.1 Å off the site, and one Ga atom has moved 0.7 Å towards the defect's site.", "With self-interaction taken out, the study in r²SCAN traps an electron 0.59 eV from the conduction-band bottom, at a charge of 0. Methods can differ by half an eV or more on such a carrier, even on one structure.", "The remaining notes are on the crystal's structure and ground state.", "The crystal lies 9 meV per atom above another structure of this formula, one from the Materials Project in space group I-4."], "on_the_method": {"known_error": "Twenty donors' levels were 0.13 eV from measured ones on average, but the eight deeper than 0.1 eV were 0.3 off and the worst 1.2."}}, "run_times": {"this_property": ["Our DFT code, r²SCAN single point (7 atoms, 54 k-points): 7 s on 4 vCPUs (Intel Xeon).", "Our DFT code, HSE06 single point with band energies, 2 runs (7 atoms, 54 k-points, bands at 1 k-point): 20 to 42 s each on 16 vCPUs.", "Our DFT code, r²SCAN single point with band energies (7 atoms, 108 k-points, bands at 4 k-points): 8 s on 4 vCPUs (Intel Xeon).", "Our DFT code, r²SCAN DFPT Γ-point phonons, permittivity and Born charges with their ground state (7 atoms, 5×5×5 k-mesh, further k-points of its own for the field's response): 29 s on 16 vCPUs (AMD EPYC).", "pydefect, finite-size charge corrections, 16 runs: 1 to 3 s each on 4 vCPUs, summing to 38 s.", "Its runs, timed or not, include those on the perfect crystal, and the semilocal search for the defect's structures."]}}